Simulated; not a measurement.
{"series": "Ions by the loss of F from MFCl2, in the gas", "what_changes": "the central atom, M", "about": "These values are gathered from the members' own records, and the series may have further members that aren't given here. A pair of members is compared in the methods that have both. The methods disagree on it if two put it in opposite orders, each by more than any stated margin, and it's otherwise too close to tell if one is within that margin. Signs are counted likewise. A percentage is null where the mean size is within the margin. Agreement between methods doesn't show that they're right.", "quantities": [{"quantity": "the threshold at 0 K of dissociative attachment, with the electron on what is lost, in eV", "methods_and_checks": ["A threshold is the least energy that an electron has to bring for the parts at rest, with no barrier or resonance calculated, and a negative one means that the step gives out energy. Single points in PySCF, in a triple-zeta basis with diffuse functions (quadruple zeta for CCSD(T)), on ωB97X-D3(BJ) structures, with a shared spin–orbit shift and, unless the value is vertical, zero-point energy. A member may never have been made. Each ion has the lowest form that any start reached. Other isomers weren't searched for, and may lie lower. Thresholds of attachment aren't checked against measurements."], "members": [{"member": "e⁻ + ScFCl2 → ScCl2 + F⁻", "note": "ωB97M-V is 0.39 eV from CCSD(T) for this value, so the main value is unsure.", "ωB97M-V": 3.34, "PBE0-D3(BJ)": 3.47, "r²SCAN-D4": 3.55, "B2GP-PLYP-D3(BJ)": 3.53, "CCSD(T)": 3.73}, {"member": "e⁻ + YFCl2 → YCl2 + F⁻", "ωB97M-V": 3.5, "PBE0-D3(BJ)": 3.41, "r²SCAN-D4": 3.5, "B2GP-PLYP-D3(BJ)": 3.35, "CCSD(T)": 3.49}, {"member": "e⁻ + LaFCl2 → LaCl2 + F⁻", "ωB97M-V": 3.54, "PBE0-D3(BJ)": 3.4, "r²SCAN-D4": 3.44, "B2GP-PLYP-D3(BJ)": 3.31, "CCSD(T)": 3.46}, {"member": "e⁻ + TiFCl2 → TiCl2 + F⁻", "ωB97M-V": 2.64, "PBE0-D3(BJ)": 2.73, "r²SCAN-D4": 2.97, "B2GP-PLYP-D3(BJ)": 2.67, "CCSD(T)": 2.84}, {"member": "e⁻ + ZrFCl2 → ZrCl2 + F⁻", "ωB97M-V": 3.5, "PBE0-D3(BJ)": 3.46, "r²SCAN-D4": 3.54, "B2GP-PLYP-D3(BJ)": 3.46, "CCSD(T)": 3.53}, {"member": "e⁻ + HfFCl2 → HfCl2 + F⁻", "note": "In the reference determinant of CCSD(T), HfCl2 is a mixture of spins (⟨S²⟩ is 0.51, against 0.00 for a pure singlet), which makes CCSD(T) and B2GP-PLYP-D3(BJ) less sure.", "ωB97M-V": 3.31, "PBE0-D3(BJ)": 3.54, "r²SCAN-D4": 3.73, "B2GP-PLYP-D3(BJ)": 3.45, "CCSD(T)": 3.39}, {"member": "e⁻ + NbFCl2 → NbCl2 + F⁻", "ωB97M-V": 2.53, "PBE0-D3(BJ)": 2.51, "r²SCAN-D4": 2.6, "B2GP-PLYP-D3(BJ)": 2.46, "CCSD(T)": 2.46}, {"member": "e⁻ + TaFCl2 → TaCl2 + F⁻", "note": "The methods disagree on the spin of TaCl2: the doublet is lower in ωB97M-V, by up to 0.03 eV. The relaxed TaCl2 is taken as the quartet in every method. The triplet of TaFCl2 lies too close to its singlet to be sure of its spin. Its own record has more doubts.", "ωB97M-V": 3.23, "PBE0-D3(BJ)": 3.02, "r²SCAN-D4": 3.2, "B2GP-PLYP-D3(BJ)": 3.07, "CCSD(T)": 3.07}, {"member": "e⁻ + MoFCl2 → MoCl2 + F⁻", "ωB97M-V": 1.88, "PBE0-D3(BJ)": 1.89, "r²SCAN-D4": 2.01, "B2GP-PLYP-D3(BJ)": 1.87, "CCSD(T)": 1.86}, {"member": "e⁻ + WFCl2 → WCl2 + F⁻", "note": "The triplet of WCl2 lies too close to its quintet to be sure of its spin.", "ωB97M-V": 2.42, "PBE0-D3(BJ)": 2.4, "r²SCAN-D4": 2.52, "B2GP-PLYP-D3(BJ)": 2.4, "CCSD(T)": 2.34}, {"member": "e⁻ + RuFCl2 → RuCl2 + F⁻", "note": "In B2GP-PLYP-D3(BJ), RuFCl2 slid away from the electronic state that it started in.", "ωB97M-V": -0.08, "PBE0-D3(BJ)": 0.05, "r²SCAN-D4": 0.41, "B2GP-PLYP-D3(BJ)": -0.12, "CCSD(T)": -0.08}, {"member": "e⁻ + CoFCl2 → CoCl2 + F⁻", "ωB97M-V": -0.7, "PBE0-D3(BJ)": -0.37, "r²SCAN-D4": 0.19, "B2GP-PLYP-D3(BJ)": -0.73, "CCSD(T)": -0.45}, {"member": "e⁻ + RhFCl2 → RhCl2 + F⁻", "ωB97M-V": -0.61, "PBE0-D3(BJ)": -0.37, "r²SCAN-D4": 0.05, "B2GP-PLYP-D3(BJ)": -0.44, "CCSD(T)": -0.44}, {"member": "e⁻ + IrFCl2 → IrCl2 + F⁻", "ωB97M-V": -0.21, "PBE0-D3(BJ)": -0.01, "r²SCAN-D4": 0.17, "B2GP-PLYP-D3(BJ)": -0.17, "CCSD(T)": -0.19}, {"member": "e⁻ + BFCl2 → BCl2 + F⁻", "ωB97M-V": 3.83, "PBE0-D3(BJ)": 3.69, "r²SCAN-D4": 3.63, "B2GP-PLYP-D3(BJ)": 3.68, "CCSD(T)": 3.75}, {"member": "e⁻ + AlFCl2 → AlCl2 + F⁻", "ωB97M-V": 3.28, "PBE0-D3(BJ)": 3.1, "r²SCAN-D4": 3.17, "B2GP-PLYP-D3(BJ)": 3.19, "CCSD(T)": 3.32}, {"member": "e⁻ + GaFCl2 → GaCl2 + F⁻", "ωB97M-V": 1.81, "PBE0-D3(BJ)": 1.77, "r²SCAN-D4": 1.81, "B2GP-PLYP-D3(BJ)": 1.82, "CCSD(T)": 1.94}, {"member": "e⁻ + InFCl2 → InCl2 + F⁻", "ωB97M-V": 1.15, "PBE0-D3(BJ)": 1.08, "r²SCAN-D4": 1.12, "B2GP-PLYP-D3(BJ)": 1.05, "CCSD(T)": 1.2}, {"member": "e⁻ + CFCl2 → CCl2 + F⁻", "ωB97M-V": 0.81, "PBE0-D3(BJ)": 1.12, "r²SCAN-D4": 1.11, "B2GP-PLYP-D3(BJ)": 0.83, "CCSD(T)": 0.73}, {"member": "e⁻ + SiFCl2 → SiCl2 + F⁻", "ωB97M-V": 1.13, "PBE0-D3(BJ)": 1.41, "r²SCAN-D4": 1.6, "B2GP-PLYP-D3(BJ)": 1.29, "CCSD(T)": 1.28}, {"member": "e⁻ + GeFCl2 → GeCl2 + F⁻", "ωB97M-V": -0.23, "PBE0-D3(BJ)": -0.08, "r²SCAN-D4": 0.05, "B2GP-PLYP-D3(BJ)": -0.2, "CCSD(T)": -0.17}, {"member": "e⁻ + SnFCl2 → SnCl2 + F⁻", "ωB97M-V": -0.46, "PBE0-D3(BJ)": -0.38, "r²SCAN-D4": -0.23, "B2GP-PLYP-D3(BJ)": -0.58, "CCSD(T)": -0.48}, {"member": "e⁻ + PFCl2 → PCl2 + F⁻", "ωB97M-V": 1.72, "PBE0-D3(BJ)": 1.6, "r²SCAN-D4": 1.62, "B2GP-PLYP-D3(BJ)": 1.56, "CCSD(T)": 1.65}, {"member": "e⁻ + AsFCl2 → AsCl2 + F⁻", "ωB97M-V": 1.18, "PBE0-D3(BJ)": 1.16, "r²SCAN-D4": 1.22, "B2GP-PLYP-D3(BJ)": 1.12, "CCSD(T)": 1.21}, {"member": "e⁻ + SbFCl2 → SbCl2 + F⁻", "ωB97M-V": 1.26, "PBE0-D3(BJ)": 1.26, "r²SCAN-D4": 1.35, "B2GP-PLYP-D3(BJ)": 1.24, "CCSD(T)": 1.35}], "agreement": {"margin": 0.05, "all methods": {"on_each_member's_sign": {"agree": 20, "disagree": 3, "too_close_to_tell": 2}, "on_each_pair's_order": {"agree": 270, "disagree": 14, "too_close_to_tell": 16}}, "PBE0-D3(BJ) against ωB97M-V": {"on_each_member's_sign": {"agree": 23, "disagree": 0, "too_close_to_tell": 2}, "on_each_pair's_order": {"agree": 278, "disagree": 6, "too_close_to_tell": 16}, "mean_difference": 0.0436, "mean_absolute_difference_as_percent_of_the_mean_size": 6.8, "mean_absolute_difference_in_changes_between_members_as_percent_of_their_mean_size": 10.5}, "r²SCAN-D4 against ωB97M-V": {"on_each_member's_sign": {"agree": 20, "disagree": 3, "too_close_to_tell": 2}, "on_each_pair's_order": {"agree": 274, "disagree": 10, "too_close_to_tell": 16}, "mean_difference": 0.182, "mean_absolute_difference_as_percent_of_the_mean_size": 11.8, "mean_absolute_difference_in_changes_between_members_as_percent_of_their_mean_size": 16.9}, "B2GP-PLYP-D3(BJ) against ωB97M-V": {"on_each_member's_sign": {"agree": 25, "disagree": 0}, "on_each_pair's_order": {"agree": 280, "disagree": 6, "too_close_to_tell": 14}, "mean_difference": -0.0264, "mean_absolute_difference_as_percent_of_the_mean_size": 4.6, "mean_absolute_difference_in_changes_between_members_as_percent_of_their_mean_size": 7.2}, "CCSD(T) against ωB97M-V": {"on_each_member's_sign": {"agree": 25, "disagree": 0}, "on_each_pair's_order": {"agree": 282, "disagree": 4, "too_close_to_tell": 14}, "mean_difference": 0.0408, "mean_absolute_difference_as_percent_of_the_mean_size": 4.9, "mean_absolute_difference_in_changes_between_members_as_percent_of_their_mean_size": 7.8}}}, {"quantity": "the threshold at 0 K of dissociative ionisation, in eV", "methods_and_checks": ["A threshold is the least energy that an electron has to bring for the parts at rest, with no barrier or resonance calculated, and a negative one means that the step gives out energy. Single points in PySCF, in a triple-zeta basis with diffuse functions (quadruple zeta for CCSD(T)), on ωB97X-D3(BJ) structures, with a shared spin–orbit shift and, unless the value is vertical, zero-point energy. A member may never have been made. Each ion has the lowest form that any start reached. Other isomers weren't searched for, and may lie lower. The check that follows covers only the members that are marked as within it. On 16 measured thresholds of dissociative ionisation (of halomethanes, three hydrides and three carbonyls), ωB97M-V is off by a mean of 0.25 eV (2.1%), which passes the limit of 3% that was set beforehand, as do its trends."], "members": [{"member": "e⁻ + ScFCl2 → ScCl2⁺ + F + 2 e⁻", "ωB97M-V": 13.85, "PBE0-D3(BJ)": 13.7, "r²SCAN-D4": 13.78, "B2GP-PLYP-D3(BJ)": 13.89, "CCSD(T)": 14.0}, {"member": "e⁻ + YFCl2 → YCl2⁺ + F + 2 e⁻", "ωB97M-V": 13.39, "PBE0-D3(BJ)": 13.21, "r²SCAN-D4": 13.31, "B2GP-PLYP-D3(BJ)": 13.33, "CCSD(T)": 13.47}, {"member": "e⁻ + LaFCl2 → LaCl2⁺ + F + 2 e⁻", "ωB97M-V": 12.73, "PBE0-D3(BJ)": 12.56, "r²SCAN-D4": 12.66, "B2GP-PLYP-D3(BJ)": 12.62, "CCSD(T)": 12.74}, {"member": "e⁻ + ZrFCl2 → ZrCl2⁺ + F + 2 e⁻", "ωB97M-V": 14.03, "PBE0-D3(BJ)": 13.9, "r²SCAN-D4": 14.03, "B2GP-PLYP-D3(BJ)": 14.05, "CCSD(T)": 14.13}, {"member": "e⁻ + HfFCl2 → HfCl2⁺ + F + 2 e⁻", "ωB97M-V": 14.31, "PBE0-D3(BJ)": 14.16, "r²SCAN-D4": 14.36, "B2GP-PLYP-D3(BJ)": 14.27, "CCSD(T)": 14.35}, {"member": "e⁻ + NbFCl2 → NbCl2⁺ + F + 2 e⁻", "ωB97M-V": 13.9, "PBE0-D3(BJ)": 13.77, "r²SCAN-D4": 13.89, "B2GP-PLYP-D3(BJ)": 13.84, "CCSD(T)": 13.94}, {"member": "e⁻ + TaFCl2 → TaCl2⁺ + F + 2 e⁻", "note": "The triplet of TaFCl2 lies too close to its singlet to be sure of its spin. In ωB97M-V, TaFCl2 is a mixture of spins (⟨S²⟩ is 0.29, against 0.00 for a pure singlet), and no energy is corrected for that.", "ωB97M-V": 14.28, "PBE0-D3(BJ)": 14.0, "r²SCAN-D4": 14.18, "B2GP-PLYP-D3(BJ)": 14.13, "CCSD(T)": 14.24}, {"member": "e⁻ + MoFCl2 → MoCl2⁺ + F + 2 e⁻", "ωB97M-V": 13.91, "PBE0-D3(BJ)": 13.75, "r²SCAN-D4": 13.82, "B2GP-PLYP-D3(BJ)": 13.78, "CCSD(T)": 13.83}, {"member": "e⁻ + WFCl2 → WCl2⁺ + F + 2 e⁻", "ωB97M-V": 13.79, "PBE0-D3(BJ)": 13.64, "r²SCAN-D4": 13.73, "B2GP-PLYP-D3(BJ)": 13.67, "CCSD(T)": 13.66}, {"member": "e⁻ + RuFCl2 → RuCl2⁺ + F + 2 e⁻", "note": "In B2GP-PLYP-D3(BJ), RuFCl2 slid away from the electronic state that it started in.", "ωB97M-V": 13.03, "PBE0-D3(BJ)": 12.92, "r²SCAN-D4": 13.13, "B2GP-PLYP-D3(BJ)": 12.88, "CCSD(T)": 13.04}, {"member": "e⁻ + CoFCl2 → CoCl2⁺ + F + 2 e⁻", "ωB97M-V": 13.46, "PBE0-D3(BJ)": 13.24, "r²SCAN-D4": 13.44, "B2GP-PLYP-D3(BJ)": 13.25, "CCSD(T)": 13.5}, {"member": "e⁻ + RhFCl2 → RhCl2⁺ + F + 2 e⁻", "note": "The methods disagree on the spin of RhCl2⁺: the triplet is lower in ωB97M-V, by up to 0.05 eV. The relaxed RhCl2⁺ is taken as the quintet in every method.", "ωB97M-V": 13.07, "PBE0-D3(BJ)": 12.85, "r²SCAN-D4": 13.02, "B2GP-PLYP-D3(BJ)": 12.82, "CCSD(T)": 13.02}, {"member": "e⁻ + IrFCl2 → IrCl2⁺ + F + 2 e⁻", "ωB97M-V": 13.2, "PBE0-D3(BJ)": 12.98, "r²SCAN-D4": 13.18, "B2GP-PLYP-D3(BJ)": 13.07, "CCSD(T)": 13.13}, {"member": "e⁻ + BFCl2 → BCl2⁺ + F + 2 e⁻", "ωB97M-V": 14.37, "PBE0-D3(BJ)": 14.35, "r²SCAN-D4": 14.4, "B2GP-PLYP-D3(BJ)": 14.33, "CCSD(T)": 14.43}, {"member": "e⁻ + AlFCl2 → AlCl2⁺ + F + 2 e⁻", "ωB97M-V": 14.35, "PBE0-D3(BJ)": 14.26, "r²SCAN-D4": 14.42, "B2GP-PLYP-D3(BJ)": 14.36, "CCSD(T)": 14.49}, {"member": "e⁻ + GaFCl2 → GaCl2⁺ + F + 2 e⁻", "ωB97M-V": 13.27, "PBE0-D3(BJ)": 13.17, "r²SCAN-D4": 13.37, "B2GP-PLYP-D3(BJ)": 13.28, "CCSD(T)": 13.4}, {"member": "e⁻ + InFCl2 → InCl2⁺ + F + 2 e⁻", "ωB97M-V": 12.58, "PBE0-D3(BJ)": 12.44, "r²SCAN-D4": 12.65, "B2GP-PLYP-D3(BJ)": 12.54, "CCSD(T)": 12.66}, {"member": "e⁻ + CFCl2 → CCl2⁺ + F + 2 e⁻", "ωB97M-V": 13.31, "PBE0-D3(BJ)": 13.31, "r²SCAN-D4": 13.3, "B2GP-PLYP-D3(BJ)": 13.21, "CCSD(T)": 13.31}, {"member": "e⁻ + SiFCl2 → SiCl2⁺ + F + 2 e⁻", "ωB97M-V": 14.09, "PBE0-D3(BJ)": 14.09, "r²SCAN-D4": 14.22, "B2GP-PLYP-D3(BJ)": 14.14, "CCSD(T)": 14.25}, {"member": "e⁻ + GeFCl2 → GeCl2⁺ + F + 2 e⁻", "ωB97M-V": 13.24, "PBE0-D3(BJ)": 13.17, "r²SCAN-D4": 13.33, "B2GP-PLYP-D3(BJ)": 13.24, "CCSD(T)": 13.33}, {"member": "e⁻ + SnFCl2 → SnCl2⁺ + F + 2 e⁻", "ωB97M-V": 12.82, "PBE0-D3(BJ)": 12.68, "r²SCAN-D4": 12.87, "B2GP-PLYP-D3(BJ)": 12.74, "CCSD(T)": 12.87}, {"member": "e⁻ + PFCl2 → PCl2⁺ + F + 2 e⁻", "ωB97M-V": 13.55, "PBE0-D3(BJ)": 13.52, "r²SCAN-D4": 13.6, "B2GP-PLYP-D3(BJ)": 13.51, "CCSD(T)": 13.58}, {"member": "e⁻ + AsFCl2 → AsCl2⁺ + F + 2 e⁻", "ωB97M-V": 13.12, "PBE0-D3(BJ)": 13.05, "r²SCAN-D4": 13.17, "B2GP-PLYP-D3(BJ)": 13.08, "CCSD(T)": 13.17}, {"member": "e⁻ + SbFCl2 → SbCl2⁺ + F + 2 e⁻", "ωB97M-V": 12.93, "PBE0-D3(BJ)": 12.81, "r²SCAN-D4": 12.97, "B2GP-PLYP-D3(BJ)": 12.87, "CCSD(T)": 12.97}], "agreement": {"margin": 0.05, "all methods": {"on_each_member's_sign": {"agree": 24, "disagree": 0}, "on_each_pair's_order": {"agree": 248, "disagree": 10, "too_close_to_tell": 18}}, "PBE0-D3(BJ) against ωB97M-V": {"on_each_member's_sign": {"agree": 24, "disagree": 0}, "on_each_pair's_order": {"agree": 257, "disagree": 4, "too_close_to_tell": 15}, "mean_difference": -0.127, "mean_absolute_difference_as_percent_of_the_mean_size": 0.9, "mean_absolute_difference_in_changes_between_members_as_percent_of_their_mean_size": 12.8}, "r²SCAN-D4 against ωB97M-V": {"on_each_member's_sign": {"agree": 24, "disagree": 0}, "on_each_pair's_order": {"agree": 253, "disagree": 1, "too_close_to_tell": 22}, "mean_difference": 0.0104, "mean_absolute_difference_as_percent_of_the_mean_size": 0.4, "mean_absolute_difference_in_changes_between_members_as_percent_of_their_mean_size": 12.3}, "B2GP-PLYP-D3(BJ) against ωB97M-V": {"on_each_member's_sign": {"agree": 24, "disagree": 0}, "on_each_pair's_order": {"agree": 255, "disagree": 2, "too_close_to_tell": 19}, "mean_difference": -0.07, "mean_absolute_difference_as_percent_of_the_mean_size": 0.6, "mean_absolute_difference_in_changes_between_members_as_percent_of_their_mean_size": 13.6}, "CCSD(T) against ωB97M-V": {"on_each_member's_sign": {"agree": 24, "disagree": 0}, "on_each_pair's_order": {"agree": 260, "disagree": 1, "too_close_to_tell": 15}, "mean_difference": 0.0388, "mean_absolute_difference_as_percent_of_the_mean_size": 0.5, "mean_absolute_difference_in_changes_between_members_as_percent_of_their_mean_size": 13.2}}}, {"quantity": "the threshold at 0 K of dissociative attachment, with the electron on what remains, in eV", "methods_and_checks": ["A threshold is the least energy that an electron has to bring for the parts at rest, with no barrier or resonance calculated, and a negative one means that the step gives out energy. Single points in PySCF, in a triple-zeta basis with diffuse functions (quadruple zeta for CCSD(T)), on ωB97X-D3(BJ) structures, with a shared spin–orbit shift and, unless the value is vertical, zero-point energy. A member may never have been made. Each ion has the lowest form that any start reached. Other isomers weren't searched for, and may lie lower. Thresholds of attachment aren't checked against measurements."], "members": [{"member": "e⁻ + ScFCl2 → ScCl2⁻ + F", "note": "In the reference determinant of CCSD(T), ScCl2⁻ is a mixture of spins (⟨S²⟩ is 0.34, against 0.00 for a pure singlet), which makes CCSD(T) less sure.", "ωB97M-V": 5.11, "PBE0-D3(BJ)": 5.19, "r²SCAN-D4": 5.4, "B2GP-PLYP-D3(BJ)": 5.25, "CCSD(T)": 5.32}, {"member": "e⁻ + YFCl2 → YCl2⁻ + F", "ωB97M-V": 5.24, "PBE0-D3(BJ)": 5.27, "r²SCAN-D4": 5.6, "B2GP-PLYP-D3(BJ)": 5.18, "CCSD(T)": 5.19}, {"member": "e⁻ + LaFCl2 → LaCl2⁻ + F", "ωB97M-V": 5.6, "PBE0-D3(BJ)": 5.5, "r²SCAN-D4": 5.54, "B2GP-PLYP-D3(BJ)": 5.4, "CCSD(T)": 5.35}, {"member": "e⁻ + ZrFCl2 → ZrCl2⁻ + F", "ωB97M-V": 5.28, "PBE0-D3(BJ)": 5.41, "r²SCAN-D4": 5.5, "B2GP-PLYP-D3(BJ)": 5.35, "CCSD(T)": 5.29}, {"member": "e⁻ + HfFCl2 → HfCl2⁻ + F", "ωB97M-V": 5.39, "PBE0-D3(BJ)": 5.48, "r²SCAN-D4": 5.78, "B2GP-PLYP-D3(BJ)": 5.45, "CCSD(T)": 5.39}, {"member": "e⁻ + NbFCl2 → NbCl2⁻ + F", "note": "The methods disagree on the spin of NbCl2⁻: the quintet is lower in PBE0-D3(BJ) and r²SCAN-D4, by up to 0.48 eV. The relaxed NbCl2⁻ is taken as the triplet in every method. The methods disagree on the spin of NbCl2⁻: the singlet is lower in r²SCAN-D4, by up to 0.03 eV. The relaxed NbCl2⁻ is taken as the triplet in every method.", "ωB97M-V": 4.4, "PBE0-D3(BJ)": 4.64, "r²SCAN-D4": 4.95, "B2GP-PLYP-D3(BJ)": 4.51, "CCSD(T)": 4.43}, {"member": "e⁻ + TaFCl2 → TaCl2⁻ + F", "note": "The methods disagree on the spin of TaCl2⁻: the singlet is lower in r²SCAN-D4, by up to 0.10 eV. The relaxed TaCl2⁻ is taken as the triplet in every method. The triplet of TaFCl2 lies too close to its singlet to be sure of its spin. Its own record has more doubts.", "ωB97M-V": 4.86, "PBE0-D3(BJ)": 4.9, "r²SCAN-D4": 5.28, "B2GP-PLYP-D3(BJ)": 4.87, "CCSD(T)": 4.8}, {"member": "e⁻ + MoFCl2 → MoCl2⁻ + F", "ωB97M-V": 2.86, "PBE0-D3(BJ)": 2.74, "r²SCAN-D4": 2.96, "B2GP-PLYP-D3(BJ)": 2.86, "CCSD(T)": 2.76}, {"member": "e⁻ + WFCl2 → WCl2⁻ + F", "note": "The methods disagree on the spin of WCl2⁻: the sextet is lower in PBE0-D3(BJ) and r²SCAN-D4, by up to 0.41 eV. The relaxed WCl2⁻ is taken as the quartet in every method.", "ωB97M-V": 3.61, "PBE0-D3(BJ)": 3.84, "r²SCAN-D4": 4.16, "B2GP-PLYP-D3(BJ)": 3.72, "CCSD(T)": 3.62}, {"member": "e⁻ + RuFCl2 → RuCl2⁻ + F", "note": "In B2GP-PLYP-D3(BJ), RuFCl2 slid away from the electronic state that it started in.", "ωB97M-V": 0.51, "PBE0-D3(BJ)": 0.79, "r²SCAN-D4": 1.23, "B2GP-PLYP-D3(BJ)": 0.56, "CCSD(T)": 0.61}, {"member": "e⁻ + CoFCl2 → CoCl2⁻ + F", "note": "In the reference determinant of B2GP-PLYP-D3(BJ), CoCl2⁻ is a mixture of spins (⟨S²⟩ is 2.17, against 2.00 for a pure triplet), which makes B2GP-PLYP-D3(BJ) less sure.", "ωB97M-V": 0.1, "PBE0-D3(BJ)": 0.43, "r²SCAN-D4": 0.96, "B2GP-PLYP-D3(BJ)": -0.07, "CCSD(T)": 0.41}, {"member": "e⁻ + RhFCl2 → RhCl2⁻ + F", "ωB97M-V": -0.65, "PBE0-D3(BJ)": -0.33, "r²SCAN-D4": 0.15, "B2GP-PLYP-D3(BJ)": -0.54, "CCSD(T)": -0.48}, {"member": "e⁻ + IrFCl2 → IrCl2⁻ + F", "ωB97M-V": 0.09, "PBE0-D3(BJ)": 0.27, "r²SCAN-D4": 0.58, "B2GP-PLYP-D3(BJ)": 0.12, "CCSD(T)": 0.09}, {"member": "e⁻ + BFCl2 → BCl2⁻ + F", "ωB97M-V": 5.74, "PBE0-D3(BJ)": 5.74, "r²SCAN-D4": 5.83, "B2GP-PLYP-D3(BJ)": 5.81, "CCSD(T)": 5.66}, {"member": "e⁻ + AlFCl2 → AlCl2⁻ + F", "ωB97M-V": 4.19, "PBE0-D3(BJ)": 4.09, "r²SCAN-D4": 4.37, "B2GP-PLYP-D3(BJ)": 4.3, "CCSD(T)": 4.32}, {"member": "e⁻ + GaFCl2 → GaCl2⁻ + F", "ωB97M-V": 2.03, "PBE0-D3(BJ)": 2.02, "r²SCAN-D4": 2.16, "B2GP-PLYP-D3(BJ)": 2.14, "CCSD(T)": 2.19}, {"member": "e⁻ + InFCl2 → InCl2⁻ + F", "ωB97M-V": 1.18, "PBE0-D3(BJ)": 1.09, "r²SCAN-D4": 1.21, "B2GP-PLYP-D3(BJ)": 1.06, "CCSD(T)": 1.18}, {"member": "e⁻ + CFCl2 → CCl2⁻ + F", "ωB97M-V": 2.62, "PBE0-D3(BJ)": 2.66, "r²SCAN-D4": 2.62, "B2GP-PLYP-D3(BJ)": 2.57, "CCSD(T)": 2.51}, {"member": "e⁻ + SiFCl2 → SiCl2⁻ + F", "ωB97M-V": 3.39, "PBE0-D3(BJ)": 3.33, "r²SCAN-D4": 3.55, "B2GP-PLYP-D3(BJ)": 3.48, "CCSD(T)": 3.46}, {"member": "e⁻ + GeFCl2 → GeCl2⁻ + F", "ωB97M-V": 1.69, "PBE0-D3(BJ)": 1.66, "r²SCAN-D4": 1.82, "B2GP-PLYP-D3(BJ)": 1.73, "CCSD(T)": 1.74}, {"member": "e⁻ + SnFCl2 → SnCl2⁻ + F", "ωB97M-V": 1.28, "PBE0-D3(BJ)": 1.22, "r²SCAN-D4": 1.4, "B2GP-PLYP-D3(BJ)": 1.21, "CCSD(T)": 1.28}, {"member": "e⁻ + PFCl2 → PCl2⁻ + F", "ωB97M-V": 3.43, "PBE0-D3(BJ)": 3.35, "r²SCAN-D4": 3.49, "B2GP-PLYP-D3(BJ)": 3.38, "CCSD(T)": 3.36}, {"member": "e⁻ + AsFCl2 → AsCl2⁻ + F", "note": "The methods disagree on the spin of AsCl2⁻: the triplet is lower in r²SCAN-D4, by up to 0.04 eV. The relaxed AsCl2⁻ is taken as the singlet in every method.", "ωB97M-V": 2.75, "PBE0-D3(BJ)": 2.73, "r²SCAN-D4": 2.89, "B2GP-PLYP-D3(BJ)": 2.77, "CCSD(T)": 2.77}, {"member": "e⁻ + SbFCl2 → SbCl2⁻ + F", "note": "The methods disagree on the spin of SbCl2⁻: the triplet is lower in PBE0-D3(BJ) and r²SCAN-D4, by up to 0.10 eV. The relaxed SbCl2⁻ is taken as the singlet in every method.", "ωB97M-V": 2.71, "PBE0-D3(BJ)": 2.69, "r²SCAN-D4": 2.9, "B2GP-PLYP-D3(BJ)": 2.77, "CCSD(T)": 2.8}], "agreement": {"margin": 0.05, "all methods": {"on_each_member's_sign": {"agree": 22, "disagree": 2}, "on_each_pair's_order": {"agree": 261, "disagree": 5, "too_close_to_tell": 10}}, "PBE0-D3(BJ) against ωB97M-V": {"on_each_member's_sign": {"agree": 24, "disagree": 0}, "on_each_pair's_order": {"agree": 268, "disagree": 0, "too_close_to_tell": 8}, "mean_difference": 0.0542, "mean_absolute_difference_as_percent_of_the_mean_size": 3.6, "mean_absolute_difference_in_changes_between_members_as_percent_of_their_mean_size": 7.0}, "r²SCAN-D4 against ωB97M-V": {"on_each_member's_sign": {"agree": 23, "disagree": 1}, "on_each_pair's_order": {"agree": 267, "disagree": 2, "too_close_to_tell": 7}, "mean_difference": 0.288, "mean_absolute_difference_as_percent_of_the_mean_size": 9.4, "mean_absolute_difference_in_changes_between_members_as_percent_of_their_mean_size": 12.6}, "B2GP-PLYP-D3(BJ) against ωB97M-V": {"on_each_member's_sign": {"agree": 23, "disagree": 1}, "on_each_pair's_order": {"agree": 269, "disagree": 1, "too_close_to_tell": 6}, "mean_difference": 0.0196, "mean_absolute_difference_as_percent_of_the_mean_size": 2.6, "mean_absolute_difference_in_changes_between_members_as_percent_of_their_mean_size": 4.6}, "CCSD(T) against ωB97M-V": {"on_each_member's_sign": {"agree": 24, "disagree": 0}, "on_each_pair's_order": {"agree": 266, "disagree": 1, "too_close_to_tell": 9}, "mean_difference": 0.0267, "mean_absolute_difference_as_percent_of_the_mean_size": 2.8, "mean_absolute_difference_in_changes_between_members_as_percent_of_their_mean_size": 5.8}}}]}